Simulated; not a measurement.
{"formula": "Zn2GeSiAs4", "space_group": "I-42m", "property": "Pockels effect", "method": {"name": "r²SCAN perturbation theory for χ⁽²⁾, the Raman tensors, the Born charges and the vibrations at Γ, in a clamped cell at 0 K and at low optical frequency", "program": "The DFT code, with our own scripts for combining those by Veithen, Gonze and Ghosez's formula", "known_error": "The error of these figures isn't known, since our tests against measurement counted no such run."}, "notes": ["A direction in square brackets is a lattice vector's."], "caution": "The crystal's structure or ground state is in some doubt; see the notes after the results.", "values": {"largest_r_pm_per_V": null, "largest_n3r_pm_per_V": null, "largest_n3r_over_the_permittivity_along_the_field_pm_per_V": null}, "structure": {"cell": {"a": 5.563, "c": 11.353}, "sites": [["Zn", "4d", 0, 0.5, 0.25], ["Ge", "2a", 0, 0, 0], ["Si", "2b", 0, 0, 0.5], ["As", "8i", 0.2434, 0.2434, 0.3743]], "relaxed_in": "r²SCAN", "starting_structure": "a calculated one from the Alexandria database"}, "ground_state": {"method": "r²SCAN", "program": "dft", "energy_above_hull_meV_per_atom": 35, "magnetic_order": "none"}, "notes_on_the_results": {"notes": ["This run failed a check, so its figures are only in these notes, as calculated, and aren't given as values. In r²SCAN the gap is only 0.06 eV, under our limit of 0.3 eV, below which a response of third order may be far off. In r²SCAN the least direct gap is only 0.16 eV, under our limit of 0.7 eV, below which a response of third order depends strongly on the gap, and may not be converged. In r²SCAN the gap is only 0.06 eV, under our limit of 0.1 eV, below which the response to a field may not be converged.", "The electrons' response keeps r²SCAN's own gap, which is about 0.1 eV on its k-mesh, though a mesh can miss the band edges. The cell is clamped, as above its acoustic resonances, so the part that a piezoelectric strain adds is left out.", "r in pm/V, with its electrons' and its ions' parts in brackets, and x, y and z along a, b and c: r₆₃ = −1.64 (+1.99, −3.64), r₄₁ = −0.90 (+2.13, −3.04), and symmetry gives the rest.", "The largest coefficient for any polarisation of the light and direction of the field is 1.64 pm/V, for light polarised along [110] and a field along c. The clamped permittivity along that field is 15.6.", "Of that coefficient, taken as positive, the electrons give −1.99 pm/V and the ions +3.64. The ions' largest parts come from the vibrations at 210 cm⁻¹ (+2.94 pm/V, with its kinetic energy 74% on Zn and 21% on As) and 258 cm⁻¹ (+0.65 pm/V, with 51% on As and 47% on Ge).", "The electrons' refractive index n at low frequency is 3.850 for light polarised across c and 3.721 along it. A field E changes the refractive index n by −n³rE/2.", "The product n³r reaches 93.8 pm/V, for about the same light and field as r.", "The ratio of n³r to the clamped permittivity along the field reaches 6.02 pm/V, for about the same light and field as r.", "The remaining notes are on the crystal's structure and ground state.", "In r²SCAN, a gap as narrow as this crystal's is often half the real one, or less."]}, "run_times": {"this_property": ["r²SCAN DFPT Raman tensors and χ⁽²⁾ with their ground state (8 atoms, 4×4×4 k-mesh, 8×8×8 k-mesh for the density and further k-points of its own for the field's response): 17 min on 16 vCPUs (Intel Xeon).", "r²SCAN DFPT Γ-point phonons, permittivity and Born charges with their ground state (8 atoms, 245 k-points, 11×11×11 k-mesh for the density and further k-points of its own for the field's response): 2.8 min on 16 vCPUs (AMD EPYC).", "Together these used 5.3 vCPU-hours."]}}